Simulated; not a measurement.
{"series": "Mo((CH3)3CN)2(N(CH3)2)2* + O* → Mo((CH3)3CN)2(CH3NCH2)(N(CH3)2)* + OH* on Mo(110)", "what_changes": "the layer that covers the face", "about": "These values are gathered from the members' own records, and the series may have further members that aren't given here. A pair of members is compared in the methods that have both. The methods disagree on it if two put it in opposite orders, each by more than any stated margin, and it's otherwise too close to tell if one is within that margin. Signs are counted likewise. A percentage is null where the mean size is within the margin. Agreement between methods doesn't show that they're right.", "quantities": [{"quantity": "the top above the reactants, in eV", "methods_and_checks": ["Plane-wave PAW DFT. rev-vdW-DF2 made the structures and vibrations, from starts that learned potentials proposed, and r²SCAN+rVV10, optB88-vdW and RPBE are single points on those structures. optB88-vdW is close kin to rev-vdW-DF2, so their agreement shows little. RPBE has no dispersion, so it binds large fragments too weakly, to the slab and to each other. A star marks what is adsorbed. Energies are electronic, with no zero-point energy unless they say so. PET-MAD ran with D3 dispersion. A covered cell keeps its whole layer, and no barrier to getting through that is counted. Against 15 barriers of small molecules on Ru, Rh, Ir and NiAl, derived from measurements (three are those of functionals that match molecular beams, one of them RPBE), the mean absolute error was 0.41 eV (46% of the mean size) in rev-vdW-DF2, 0.50 (55%) in r²SCAN+rVV10, 0.35 (39%) in optB88-vdW and 0.16 (18%) in RPBE. On average rev-vdW-DF2 put the 7 from the gas 0.56 eV (77%) too low, the 5 splittings on the surface 0.29 eV (31%) too low and the 3 recombinations 0.28 eV (22%) too high. In rev-vdW-DF2, 29 differences between them of over 0.2 eV (0.87 on average) were 58% off, and 86% had the right sign. So rev-vdW-DF2 missed our pass mark (0.2 eV and 25%, with differences under 50% off and 85% right in sign). RPBE met it. Trends between faces are barely tested. No measured case had a halogen, a precursor or a large ligand, or was on Mo or a silicide. That check is of clean faces. Among spectators only two values were checked, water's binding among O on Ru and CO's barrier to burning among O on Rh (with 0.44 of a layer, against the measured 0.5), and the mean absolute error was 0.18 eV (20% of the mean size) in rev-vdW-DF2, 0.33 (37%) in r²SCAN+rVV10, 0.18 (21%) in optB88-vdW and 0.27 (30%) in RPBE. These are too few for a pass."], "members": [{"member": "none", "rev-vdW-DF2": 1.44, "r²SCAN+rVV10": 1.48, "optB88-vdW": 1.53, "RPBE": 1.54}, {"member": "O*, 8 in the cell, or 4.6 a nm²", "rev-vdW-DF2": 1.59, "r²SCAN+rVV10": 1.64, "optB88-vdW": 1.7, "RPBE": 1.71}, {"member": "O*, 16 in the cell, or 9.1 a nm²", "note": "Its own record lists doubts. ", "rev-vdW-DF2": 1.34, "r²SCAN+rVV10": 1.42, "optB88-vdW": 1.43, "RPBE": 1.44}], "agreement": {"margin": 0.05, "all methods but RPBE": {"on_each_member's_sign": {"agree": 3, "disagree": 0}, "on_each_pair's_order": {"agree": 3, "disagree": 0}}, "all methods": {"on_each_member's_sign": {"agree": 3, "disagree": 0}, "on_each_pair's_order": {"agree": 3, "disagree": 0}}, "r²SCAN+rVV10 against rev-vdW-DF2": {"on_each_member's_sign": {"agree": 3, "disagree": 0}, "on_each_pair's_order": {"agree": 3, "disagree": 0}, "mean_difference": 0.0567, "mean_absolute_difference_as_percent_of_the_mean_size": 3.9, "mean_absolute_difference_in_changes_between_members_as_percent_of_their_mean_size": 16.0}, "optB88-vdW against rev-vdW-DF2": {"on_each_member's_sign": {"agree": 3, "disagree": 0}, "on_each_pair's_order": {"agree": 3, "disagree": 0}, "mean_difference": 0.0967, "mean_absolute_difference_as_percent_of_the_mean_size": 6.6, "mean_absolute_difference_in_changes_between_members_as_percent_of_their_mean_size": 8.0}, "RPBE against rev-vdW-DF2": {"on_each_member's_sign": {"agree": 3, "disagree": 0}, "on_each_pair's_order": {"agree": 3, "disagree": 0}, "mean_difference": 0.107, "mean_absolute_difference_as_percent_of_the_mean_size": 7.3, "mean_absolute_difference_in_changes_between_members_as_percent_of_their_mean_size": 8.0}}}]}